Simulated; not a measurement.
{"film": "amorphous In–Ga–Zn oxide (In:Ga:Zn = 5:1:3)", "defect": "one H in an oxygen vacancy", "method": "Plane-wave PAW DFT in VASP 6.6.1, with the potentials In_d, Ga_d_GW, Zn, O and H, at 450 eV, in a periodic amorphous cell of about 72 metal atoms, made self-consistent at the one k-point (¼, ¼, ¼). Each run begins with a rough one in PBEsol, which in a charged cell gives a BRMIX warning, as it starts from neutral atoms. Every run is a single point at a structure that r²SCAN relaxed in our DFT code, in a cell that a learned potential had quenched. A defect's structure is a minimum from a search about one site. It needn't be the lowest there, nor its charge the stable one. The cell has one defect for about 100 O, and a uniform background cancels any charge. Its O are matched to the perfect film's by the least movement, which also names any vacant site, and a distance from the defect is from the nearest of that site and its H. r²SCAN and LAK are meta-GGAs, and HSE06 is a screened hybrid. A quadrupole coupling, as NMR sees it, is C_Q = eQV_zz/h, where V_zz is the largest principal value in size of the electric field gradient at the nucleus, with the atoms at rest and no spin. η is that tensor's asymmetry, from 0 to 1, and near 1 the sign of C_Q means little. Q is 2.85783 for ²H, −25.58 for ¹⁷O, 772 for ¹¹⁵In, 107 for ⁷¹Ga and 122 for ⁶⁷Zn, in mb (Pyykkö, Mol. Phys. 116, 1328, 2018), the last good to 8%. The cores are frozen, so their polarisation is left out. The atoms described are any H, any hydroxyl's O, the nearest metal to any H on metal and, where electrons are trapped, the nearby metal or pair of metals whose spheres gain most s electrons in r²SCAN. Beside an H, those must also match the metals that hold the electrons in our DFT code. If that leaves no O or no metal, the most changed one is added, which is that within 4 Å whose 1s level the defect moves most, up or down. In, Ga and Zn count as bonded to O within 2.65, 2.35 and 2.5 Å, and to H within 2.45, 2.2 and 2.25, and H to O within 1.3.", "film's_making": "The film is modelled by 6 cubic, periodic and stoichiometric cells of 168 atoms, with no surface and no hydrogen of their own. A learned potential cooled each from a melt, at 10 K/ps from 1,900 to 700 K, at no pressure. 2 more of this film's cells were dropped for beginning to crystallise. r²SCAN relaxed the cells to zero pressure, though a cube keeps a shear stress of about 1 GPa, and aged them: it put a vacancy (neutral, and +2) or a proton at each O, or a hydride beside each metal atom, relaxed, undid that and relaxed again, and kept any form that was over 0.04 eV lower with no O–O or metal–metal bond. A wider search can still find lower ones. A sputtered or ALD film isn't made so, and its structure may differ.", "known_errors": "Against PySCF's r²SCAN with all electrons in 11 small molecules, the gradients at In, Ga and Zn were on average 10 to 12% too small with the usual potentials, and 2 to 4% with semicore ones, which free the next s and p shells. With either they were about 4% too small at O, and 3% too large at H. In four cells of amorphous InGaZnO₄, semicore potentials raised In's by 10%, Ga's by 9% and Zn's by 4%. No value here is corrected for that. In five defects' cells with the usual potentials, a cutoff of 600 eV or four k-points moved an element's in r²SCAN by under 1% on average. No larger cell was tried, and no second code has repeated a film.", "lab_check": "Against seven measured couplings of Zn, Ga and O in crystalline oxides and hydroxides, r²SCAN's median miss was 20%, which misses our bar of 15%, LAK's 20% and HSE06's 18%. r²SCAN's were 20 to 26% too small at three Ga, 43% at the one Zn, and up to 17% too large at three O. With semicore potentials, which we tried afterwards, its median miss was 18%. We found none at In or H, or in a film.", "series": "Quadrupole couplings: single H atoms in oxygen vacancies in amorphous In–Ga–Zn oxide (In:Ga:Zn = 5:1:3)", "cell": {"name": "cell 2, site 94, from a later search", "atoms_with_no_defect": "In40 Ga8 Zn24 O96", "side_Å": 12.97, "film's_density_g/cm³": 6.31}, "charge": "−1", "hydrogen_is": "H on metal", "metals_about_the_vacant_site_in_the_perfect_film": "In3Zn", "atoms_within_4_Å_of_the_defect_or_described_below,_by_their_numbers_in_this_cell,_xyz_in_Å": "the vacant site: 0.47 -0.19 -0.72; H 167: 0.00 0.00 0.00; Zn 62: 0.02 -0.66 1.48; In 6: 1.30 0.55 -2.38; In 4: 1.35 -1.97 -1.04; In 33: -1.98 -0.53 -0.41; O 77: -2.05 0.95 1.25; O 165: -1.74 1.19 -1.56; O 96: -0.99 -2.27 -1.40; O 87: 1.31 -2.16 1.21; O 155: -1.65 -1.84 1.34; O 90: 0.69 0.43 2.87; O 160: -0.25 -0.49 -3.77; In 9: -1.84 2.61 0.01; O 164: 1.42 2.86 -1.71; Zn 54: -0.70 1.85 2.80; O 136: 3.58 -1.95 -0.58; O 113: 3.75 0.77 -1.84; O 102: 1.19 -2.80 -3.22; O 81: 3.36 0.57 1.52; Zn 52: -1.56 -3.41 0.15; O 76: -0.63 3.46 1.56; Zn 53: -1.43 -2.25 -3.47; In 8: 3.23 -1.49 1.76", "about_this_form": ["A wider search in r²SCAN has since found a lower form at this site and charge.", "In r²SCAN this form's highest filled level lies over the conduction edge or within 0.3 eV of it, so in a larger cell the band may take its electrons.", "Its H is bonded as at charge +1, and metals nearby trap the two further electrons. Except in Ga-rich films with no In, such forms nearly always lie over their site's form at +1 in HSE06, even with the Fermi level at the conduction edge."], "nuclei": [{"nucleus": "²H of atom 167", "is": "an H on metal", "neighbours_(and_how_many_O_each_metal_has)": "Zn at 1.62 Å (3 O), In at 2.09 Å (5 O); nearest O at 2.58 and 2.62 Å", "C_Q_MHz": {"r²SCAN": 0.044, "LAK": 0.046, "HSE06": 0.045}, "η": {"r²SCAN": 0.5, "LAK": 0.51, "HSE06": 0.5}}, {"nucleus": "¹⁷O of atom 165", "is": "the most changed O within 4 Å", "neighbours_(and_how_many_O_each_metal_has)": "Zn at 1.87 Å (4 O), In at 2.08 Å (5 O), In at 2.12 Å (5 O)", "from_the_defect_Å": 2.62, "in_the_perfect_film": "Zn at 1.92 Å (4 O), In at 2.13 Å (6 O), In at 2.17 Å (5 O), In at 2.23 Å (6 O)", "moved_from_there_Å": 0.14, "in_the_perfect_film_in_r²SCAN": {"C_Q_MHz": 0.78, "η": 0.84}, "C_Q_MHz": {"r²SCAN": 2.93, "LAK": 2.65, "HSE06": 3.15}, "η": {"r²SCAN": 0.62, "LAK": 0.61, "HSE06": 0.6}}, {"nucleus": "⁶⁷Zn of atom 62", "is": "the nearest metal to an H on metal", "neighbours": "O at 1.90, 2.00 and 2.05 Å; H at 1.62 Å; nearest metal In at 2.75 Å", "from_the_defect_Å": 1.62, "in_the_perfect_film": "O at 1.91, 2.02, 2.09, 2.15 and 2.24 Å; nearest metal In at 2.75 Å", "moved_from_there_Å": 0.16, "in_the_perfect_film_in_r²SCAN": {"C_Q_MHz": 20.5, "η": 0.66}, "C_Q_MHz": {"r²SCAN": -17.1, "LAK": -17.4, "HSE06": -17.9}, "η": {"r²SCAN": 0.94, "LAK": 0.94, "HSE06": 0.91}}, {"nucleus": "¹¹⁵In of atom 6", "is": "a metal with a share of the trapped electrons", "neighbours": "O at 2.16, 2.33, 2.41 and 2.51 Å; nearest metal In at 2.86 Å", "from_the_defect_Å": 2.0, "in_the_perfect_film": "O at 2.17, 2.17, 2.23, 2.23, 2.26 and 2.49 Å; nearest metal In at 3.26 Å", "moved_from_there_Å": 1.07, "s_electrons_gained_in_r²SCAN": 0.23, "in_the_perfect_film_in_r²SCAN": {"C_Q_MHz": 207, "η": 0.57}, "C_Q_MHz": {"r²SCAN": -320, "LAK": -329, "HSE06": -343}, "η": {"r²SCAN": 0.57, "LAK": 0.53, "HSE06": 0.56}}, {"nucleus": "¹¹⁵In of atom 4", "is": "a metal with a share of the trapped electrons", "neighbours": "O at 2.14, 2.26, 2.28, 2.34 and 2.39 Å; nearest metal In at 2.86 Å", "from_the_defect_Å": 2.01, "in_the_perfect_film": "O at 2.07, 2.10, 2.17, 2.22, 2.23 and 2.61 Å; nearest metal Zn at 3.06 Å", "moved_from_there_Å": 0.16, "s_electrons_gained_in_r²SCAN": 0.07, "in_the_perfect_film_in_r²SCAN": {"C_Q_MHz": -280, "η": 0.52}, "C_Q_MHz": {"r²SCAN": -237, "LAK": -251, "HSE06": -252}, "η": {"r²SCAN": 0.35, "LAK": 0.34, "HSE06": 0.36}}], "other_atoms_within_4_Å": {"columns": "the atom (and its neighbours), its distance from the defect in Å, C_Q in MHz in the perfect film in r²SCAN, the same here in r²SCAN, LAK and HSE06, and η here in r²SCAN", "rows": ["In 33 (5 O and 1 H, was 6 O) 2.09 -126 -135 -133 -142 0.74", "O 77 (In2Zn2, was In2Zn3) 2.58 1.33 2.00 1.87 2.09 0.57", "O 96 (In2Zn2, was In3Zn2) 2.63 3.51 -1.65 -1.67 -1.66 0.70", "O 87 (In3Zn) 2.80 2.78 2.97 2.80 3.12 0.38", "O 155 (InZn3) 2.81 3.47 2.66 2.53 2.77 0.35", "O 90 (In2Zn2) 2.98 2.04 2.03 1.93 2.15 0.63", "O 160 (In2Zn2) 3.15 2.52 -2.49 -2.28 -2.74 0.98", "In 9 (5 O) 3.19 -216 246 242 259 0.68", "O 164 (In3Zn) 3.34 -2.67 -2.88 -2.60 -3.16 0.36", "Zn 54 (5 O) 3.43 16.1 12.7 12.9 13.1 0.34", "O 136 (In4) 3.57 2.86 3.23 3.06 3.38 0.66", "O 113 (In4, was In3) 3.59 4.09 3.02 2.83 3.35 0.69", "O 102 (In3Zn) 3.68 -1.43 1.49 1.40 1.68 0.52", "O 81 (In3) 3.73 6.34 6.16 5.70 6.47 0.41", "Zn 52 (4 O) 3.76 20.0 18.8 19.1 18.9 0.19", "O 76 (InZn3) 3.84 -1.60 -1.58 -1.42 -1.74 0.51", "Zn 53 (5 O) 3.93 15.8 16.5 17.0 16.9 0.47", "In 8 (5 O) 3.93 279 255 252 269 0.46"]}, "run_times": ["r²SCAN ground state, with core levels and field gradients, in VASP, 2 runs (168 atoms): 593 to 596 s each on 16 vCPUs (AMD EPYC, Intel Xeon).", "LAK ground state, with core levels and field gradients, in VASP (168 atoms): 593 s on 16 vCPUs (AMD EPYC).", "HSE06 ground state, with core levels and field gradients, in VASP (168 atoms): 2,093 s on 16 vCPUs (AMD EPYC)."]}